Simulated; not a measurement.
{"formula": "Sc2Zr", "space_group": "C2/m", "property": "plasma frequency and Fermi velocity", "method": {"name": "r²SCAN", "program": "The DFT code and BoltzTraP2 26.3.1", "known_error": "In our tests on 28 metals, its plasma frequencies missed the measured ones by 13% in the median and were mostly too high, most of all in the magnets Fe and FeSn, at 1.7 and 2.6 times the measured."}, "notes": ["BoltzTraP2 interpolated the bands from 1006 irreducible k-points. The sums over the Fermi surface are at 300 K, without spin–orbit coupling. The plasma frequency is Drude's, unscreened. All electrons are taken to have one mean free path λ, which isn't calculated. Correlations that make electrons heavier are left out.", "These are the figures of the magnetic order that is given, and can change much with that order."], "caution": "The crystal's structure or ground state is in some doubt; see the notes after the results.", "structure": {"cell": {"a": 11.871, "b": 3.283, "c": 7.671, "beta": 102.93}, "sites": [["Sc", "4i", 0.0319, 0, 0.3069], ["Sc", "4i", 0.3582, 0, 0.9758], ["Zr", "4i", 0.3049, 0, 0.3688]], "relaxed_in": "r²SCAN", "starting_structure": "a calculated one from the Alexandria database"}, "values": {"plasma_frequency_eV": 2.4, "rms_fermi_velocity_1e5_m_per_s": 2.38, "resistivity_times_mean_free_path_1e-16_ohm_m2": 21.7, "lowest_plasma_frequency_eV": 2.0, "highest_plasma_frequency_eV": 2.79, "resistivity_times_mean_free_path_along_best_axis_1e-16_ohm_m2": 15.7, "resistivity_times_mean_free_path_along_worst_axis_1e-16_ohm_m2": 30.8, "spin_polarisation_of_current_percent": 24}, "ground_state": {"method": "r²SCAN", "program": "dft", "energy_above_hull_meV_per_atom": 17, "magnetic_order": "ferromagnetic", "kind_of_order_is_decided_in_this_method": false}, "notes_on_the_results": {"notes": ["The plasma frequency is 2.79 eV along b, 2.33 along [101] and 2.00 at 23° from [10−1], with a root mean square of 2.40.", "The resistivity times λ is 15.7 × 10⁻¹⁶ Ω m² along b, 23.7 at 4° from [101] and 30.8 at 21° from [10−1], with a harmonic mean of 21.7.", "The mean plasma frequency is 1.89 eV for the majority spin and 1.47 eV for the minority spin, which add in squares. In these sums the two spins have 0.49 and 0.45 states per eV and atom, with root-mean-square velocities of 2.60 and 2.12 × 10⁵ m/s. With one relaxation time, the current's spin polarisation is 24%, in favour of the majority spin.", "The remaining notes are on the crystal's structure and ground state.", "Another structure of this formula, one from the Materials Project in space group C2/m too but with its atoms arranged differently, lies 12 meV per atom below the crystal.", "The magnetic order is undecided, since the lowest states are too close to rank with confidence. DFT often gives a metal weak moments that the real one lacks, so this one's may not be real."]}, "run_times": {"this_property": ["r²SCAN single point with band energies, 5 runs (6 atoms, 750 k-points, spin-polarised): from 25 s (bands at 138 k-points) to 48 s (bands at 320 k-points) on 16 vCPUs (Intel Xeon), summing to 3.4 min.", "BoltzTraP2, band interpolation and Boltzmann transport, 3 runs (6 atoms, 14 bands): from 4 s (138 irreducible k-points) to 8 s (1,006 irreducible k-points) on 4 vCPUs (Intel Xeon), summing to 17 s.", "Together these used 56 vCPU-minutes."]}}